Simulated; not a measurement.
{"formula": "YMg2Pt2", "space_group": "Cmc2_1", "property": "orbital make-up of the electronic states", "method": {"name": "r²SCAN, with Löwdin's projections of the states", "program": "our DFT code", "known_error": "In our tests on 61 crystals, our DFT code and VASP agreed within 0.05 eV on a centre and 1 point on a share nine times in ten, but another choice of orbitals often changes a share by 10 to 60% of itself, and typically moves a centre by 0.1 eV, or by 0.3 for an early metal's d and 0.7 for a metal's p."}, "notes": ["Our DFT code projects the states on free atoms' orbitals, made orthogonal by Löwdin's method, and our own script averages over energy, so counts and shares are approximate.", "A shell's centre is the mean energy of the middle 80% of its filled states, over all its element's atoms, and its marks are the means around their 10% and 90% points. Its count includes its share of the bonds, so a formally empty shell has one too.", "Energies are from the Fermi level, and states are counted down to −12 eV, or −17 for Y 4d. A shell may have gaps between its marks, so its centre is a mean and needn't be a level. Weight in a distant band can pull a mark far out, and the centre too.", "Densities of states are of both spins, and are converged to about 5%, except beside narrow peaks and in dips. Those at the Fermi level are averaged over about 0.1 eV, so beside a steep edge they take in its tail.", "The d shell of Y is wide enough to take in part of the neighbours' states, so its weight in the filled states and at the Fermi level can be too high.", "These states are calculated without spin–orbit coupling, which would split Pt 5d."], "caution": "Some of these results are doubtful; see the notes after them.", "structure": {"cell": {"a": 3.938, "b": 12.676, "c": 8.08}, "sites": [["Y", "4a", 0, 0.0935, 0], ["Mg", "4a", 0, 0.1809, 0.3888], ["Mg", "4a", 0, 0.3765, 0.1463], ["Pt", "4a", 0, 0.2648, 0.6838], ["Pt", "4a", 0, 0.4596, 0.8362]], "relaxed_in": "r²SCAN", "starting_structure": "a calculated one from the Alexandria database"}, "values": {"filled_shells": {"Y 4d": {"electrons_per_atom": 2.0, "centre_eV": -2.7, "lower_mark_eV": -4.9, "upper_mark_eV": -0.3}, "Pt 5d": {"electrons_per_atom": 9.3, "centre_eV": -3.37, "lower_mark_eV": -4.5, "upper_mark_eV": -2.3}}, "states_at_the_fermi_level_per_eV_per_atom": 0.43, "mean_states_per_eV_per_atom_in_ranges_from_the_fermi_level": {"−1.5 to 0 eV": 0.34, "−0.3 to 0 eV": 0.39, "0 to 0.3 eV": 0.44, "0 to 1.5 eV": 0.54}, "shares_at_the_fermi_level_percent": {"Y 4d": 33, "Pt 5d": 14, "the rest": 53}, "states_at_the_fermi_level_per_eV_per_atom_of_its_element": {"Y 4d": 0.72, "Pt 5d": 0.15}}, "ground_state": {"method": "r²SCAN", "program": "our DFT code", "energy_above_hull_meV_per_atom": 71, "magnetic_order": "none"}, "notes_on_the_results": {"notes": ["Within 1.5 eV of the Fermi level the density of states, per eV and atom and averaged over about 0.1 eV, is highest (0.67) at +0.95 eV. Within 1.5 eV of the Fermi level it is lowest (0.25) at −0.95 eV.", "The rest of the states lies in shells that aren't named, such as most elements' outer s, or in no orbital, as between the atoms. At the Fermi level it is so large that the named shells are a poor description. Most metals' empty p shells aren't projected on, so their neighbours' counts and shares take in part of that weight."]}, "run_times": {"this_property": ["Our DFT code, r²SCAN single point with density of states (10 atoms, 500 k-points, 2,592-point k-mesh for the density of states): 2.3 min on 16 vCPUs (Intel Xeon)."]}}